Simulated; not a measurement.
{"formula": "Ba2PdTiO6", "space_group": "Fm-3m", "property": "electric field gradients and quadrupole couplings", "method": {"name": "r²SCAN", "program": "dft", "known_error": "In our tests on 74 crystals, 83 quadrupole couplings of various elements lay typically 10% from the measured ones, and within 25% four times in five, though small ones can be far off."}, "notes": ["The gradients are for atoms at rest. Vzz is the tensor's principal value of largest size. A coupling is the size of eQVzz/h, for the isotope's tabulated quadrupole moment Q (Stone, IAEA, INDC(NDS)-0833, 2021)."], "caution": "The crystal's structure or ground state is in some doubt; see the notes after the results.", "structure": {"cell": {"a": 8.004}, "sites": [["Ba", "8c", 0.25, 0.25, 0.25], ["Pd", "4a", 0, 0, 0], ["Ti", "4b", 0.5, 0.5, 0.5], ["O", "24e", 0.2534, 0, 0]], "relaxed_in": "r²SCAN", "starting_structure": "a calculated one from the Alexandria database"}, "values": {"sites": {"Ba": {"Vzz_1e21_V_per_m2": 0.0}, "Pd": {"Vzz_1e21_V_per_m2": 0.0}, "Ti": {"Vzz_1e21_V_per_m2": 0.0}, "O": {"Vzz_1e21_V_per_m2": 13.6, "asymmetry": 0.0, "Vzz_axis": "along ⟨100⟩ (along its bonds to Pd and Ti)", "isotope": "17O", "quadrupole_coupling_size_MHz": 8.4, "highest_NQR_line_MHz": 2.52}}}, "ground_state": {"method": "r²SCAN", "program": "dft", "energy_above_hull_meV_per_atom": 41, "magnetic_order": "none"}, "notes_on_the_results": {"notes": ["Among the atoms of O, Vzz lies along 3 different directions.", "By Löwdin's projections, O's p orbital along the axis of Vzz holds 1.43 electrons, and the two across it 1.74 each on average. These counts move charge from anions to cations, so they compare only between sites with like neighbours, and to about 0.03 electron. In our tests such counts followed large changes of a gradient, but not always those of about 10%.", "The remaining notes are on the crystal's structure and ground state.", "In our tests on compounds of Rh, Ir, Pd, Pt or Au with oxygen or a halogen, so narrow a gap in r²SCAN was typically 45 to 65% narrower than HSE06's, which may itself be too wide."]}, "run_times": {"this_property": ["r²SCAN single point with electric field gradients (10 atoms, 7×7×7 k-mesh): 7 s on 4 vCPUs (AMD EPYC).", "r²SCAN single point (10 atoms, 7×7×7 k-mesh): 6 s on 4 vCPUs (AMD EPYC).", "Together these used 52 vCPU-seconds."]}}